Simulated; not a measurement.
{"series": "Fluorite oxides with 2 Gd on cation sites, 2 Sc on cation sites and 2 anion vacancies, in a cell of 32 formula units, stress-free", "what_changes": "the host", "about": "These values are gathered from the members' own records, and the series may have further members that aren't given here. A pair of members is compared in the methods that have both. The methods disagree on it if two put it in opposite orders, each by more than any stated margin, and it's otherwise too close to tell if one is within that margin. Signs are counted likewise. A percentage is null where the mean size is within the margin. Agreement between methods doesn't show that they're right.", "quantities": [{"quantity": "the monoclinic (P2₁/c) phase's energy over the polar phase's, in meV per formula unit", "methods_and_checks": ["DFT, from structures that the learned potential PET-MAD proposed. Each semilocal functional has its own relaxations, and any other method is a single point on those of r²SCAN+rVV10. The nearest checks against measurements follow, for r²SCAN+rVV10. The tetragonal phase's energy over the monoclinic's at 0 K, against the heats of that change in hot HfO2 and ZrO2: 28% too high on 2 values (mark 30%); the change is 98% off. This missed our marks. Whether the dopants with which one lab found a high remanent polarisation (Y, La, Sr, Ba, Nd, Sm and Er) favour polar over monoclinic HfO2, at 6.25%, more than those with a low one (Al, Ga, In, Mg, Co and Ni): 42 of 42 pairs go the right way. This met our marks. The order within either group wasn't tested. Which way HfO2's phases move with more Y, Sr, Ba, Mg or Ce, against experiment: 5 of 6 go the right way. This met our marks. The wrong one is Mg's."], "members": [{"member": "Hf0.5Zr0.5O2", "note": "Its own record lists a doubt. The cell that is listed as the polar phase is strongly distorted, and lies 35% of the way to the tetragonal phase.", "r²SCAN": -33.7, "PBEsol": -32.9, "LDA": -13.5, "HSE06": -45.5}, {"member": "HfO2", "r²SCAN": -47.2, "PBEsol": -45.9, "LDA": -33.9, "HSE06": -57.3}, {"member": "ZrO2", "note": "Its own record lists a doubt. Of two searches for the stress-free polar phase, before any neutral vacancy was added, the less distorted cell was kept, which lay 15% of the way to another phase or variant. The other, at 40%, was 6 meV per formula unit lower in r²SCAN+rVV10.", "r²SCAN": -38.0, "PBEsol": -39.5, "LDA": -25.7, "HSE06": -51.4}]}, {"quantity": "the tetragonal (P4₂/nmc) phase's energy over the polar phase's, in meV per formula unit", "methods_and_checks": ["DFT, from structures that the learned potential PET-MAD proposed. Each semilocal functional has its own relaxations, and any other method is a single point on those of r²SCAN+rVV10. The nearest checks against measurements follow, for r²SCAN+rVV10. The tetragonal phase's energy over the monoclinic's at 0 K, against the heats of that change in hot HfO2 and ZrO2: 28% too high on 2 values (mark 30%); the change is 98% off. This missed our marks. Whether the dopants with which one lab found a high remanent polarisation (Y, La, Sr, Ba, Nd, Sm and Er) favour polar over monoclinic HfO2, at 6.25%, more than those with a low one (Al, Ga, In, Mg, Co and Ni): 42 of 42 pairs go the right way. This met our marks. The order within either group wasn't tested. Which way HfO2's phases move with more Y, Sr, Ba, Mg or Ce, against experiment: 5 of 6 go the right way. This met our marks. The wrong one is Mg's."], "members": [{"member": "Hf0.5Zr0.5O2", "note": "Its own record lists a doubt. The cell that is listed as the polar phase is strongly distorted, and lies 35% of the way to the tetragonal phase.", "r²SCAN": 0.0, "PBEsol": -6.0, "LDA": -18.0, "HSE06": -0.1}, {"member": "HfO2", "note": "Its own record lists a doubt. The cell that is listed as tetragonal is so only on average. It has distorted with the cell's own period, and only 43% of the Hf and Zr that could have eight bonds keep them. An undistorted tetragonal phase would lie higher.", "r²SCAN": -6.0, "PBEsol": -9.6, "LDA": -17.4, "HSE06": -9.7}, {"member": "ZrO2", "note": "Its own record lists a doubt. Of two searches for the stress-free polar phase, before any neutral vacancy was added, the less distorted cell was kept, which lay 15% of the way to another phase or variant. The other, at 40%, was 6 meV per formula unit lower in r²SCAN+rVV10. Of the Hf and Zr that could have eight bonds in the tetragonal cell, fewer keep them in r²SCAN (57%) than in r²SCAN+rVV10 (81%). So that cell has distorted there, and part of the difference between the functionals is one of structure.", "PBEsol": -21.6, "LDA": -41.2, "HSE06": -14.5}]}, {"quantity": "the polar phase's gap, in eV", "methods_and_checks": ["DFT, from structures that the learned potential PET-MAD proposed. Each semilocal functional has its own relaxations, and any other method is a single point on those of r²SCAN+rVV10. The gap counts a defect's level. The nearest checks against measurements follow. The HSE06 gap, against a film of Hf0.5Zr0.5O2: 6% too high on 1 value (mark 10%). This met our marks."], "members": [{"member": "Hf0.5Zr0.5O2", "note": "Its own record lists a doubt. The cell that is listed as the polar phase is strongly distorted, and lies 35% of the way to the tetragonal phase.", "r²SCAN+rVV10": 4.31, "r²SCAN": 4.33, "PBEsol": 3.83, "LDA": 3.86, "HSE06": 5.46}, {"member": "HfO2", "r²SCAN+rVV10": 4.0, "r²SCAN": 4.08, "PBEsol": 3.59, "LDA": 3.54, "HSE06": 5.14}, {"member": "ZrO2", "note": "Its own record lists a doubt. Of two searches for the stress-free polar phase, before any neutral vacancy was added, the less distorted cell was kept, which lay 15% of the way to another phase or variant. The other, at 40%, was 6 meV per formula unit lower in r²SCAN+rVV10.", "r²SCAN+rVV10": 3.92, "r²SCAN": 3.98, "PBEsol": 3.51, "LDA": 3.5, "HSE06": 5.04}], "agreement": {"margin": 0.03, "all methods": {"on_each_member's_sign": {"agree": 3, "disagree": 0}, "on_each_pair's_order": {"agree": 3, "disagree": 0}}, "r²SCAN against r²SCAN+rVV10": {"on_each_member's_sign": {"agree": 3, "disagree": 0}, "on_each_pair's_order": {"agree": 3, "disagree": 0}, "mean_difference": 0.0533, "mean_absolute_difference_as_percent_of_the_mean_size": 1.3, "mean_absolute_difference_in_changes_between_members_as_percent_of_their_mean_size": 15.4}, "PBEsol against r²SCAN+rVV10": {"on_each_member's_sign": {"agree": 3, "disagree": 0}, "on_each_pair's_order": {"agree": 3, "disagree": 0}, "mean_difference": -0.433, "mean_absolute_difference_as_percent_of_the_mean_size": 10.6, "mean_absolute_difference_in_changes_between_members_as_percent_of_their_mean_size": 17.9}, "LDA against r²SCAN+rVV10": {"on_each_member's_sign": {"agree": 3, "disagree": 0}, "on_each_pair's_order": {"agree": 3, "disagree": 0}, "mean_difference": -0.443, "mean_absolute_difference_as_percent_of_the_mean_size": 10.9, "mean_absolute_difference_in_changes_between_members_as_percent_of_their_mean_size": 10.3}, "HSE06 against r²SCAN+rVV10": {"on_each_member's_sign": {"agree": 3, "disagree": 0}, "on_each_pair's_order": {"agree": 3, "disagree": 0}, "mean_difference": 1.14, "mean_absolute_difference_as_percent_of_the_mean_size": 27.9, "mean_absolute_difference_in_changes_between_members_as_percent_of_their_mean_size": 7.7}}}, {"quantity": "the barrier to uniform reversal across the cation planes, in meV per formula unit", "methods_and_checks": ["DFT, from structures that the learned potential PET-MAD proposed. Each semilocal functional has its own relaxations, and any other method is a single point on those of r²SCAN+rVV10. A barrier is its top over the starting state, so it leaves out the larger climb from any lower structure on the way. Barriers have no measured values. The nearest checks against measurements follow, for r²SCAN+rVV10. The steepest slope of a uniform reversal's energy against its polarisation, on the route where it's least, against the coercive fields along c of (111) HfO2 films with Ce, Y or Zr: 7.7 times as large on 5 values (mark 50%). This missed our marks. Films switch by nuclei and moving walls."], "members": [{"member": "Hf0.5Zr0.5O2", "note": "Its own record lists a doubt. The cell that is listed as the polar phase is strongly distorted, and lies 35% of the way to the tetragonal phase.", "r²SCAN": 164.3, "PBEsol": 158.9, "LDA": 169.5, "HSE06": 178.0}, {"member": "HfO2", "r²SCAN+rVV10": 161.2, "r²SCAN": 171.2, "PBEsol": 160.5, "LDA": 158.5, "HSE06": 186.9}, {"member": "ZrO2", "note": "Its own record lists a doubt. Of two searches for the stress-free polar phase, before any neutral vacancy was added, the less distorted cell was kept, which lay 15% of the way to another phase or variant. The other, at 40%, was 6 meV per formula unit lower in r²SCAN+rVV10.", "r²SCAN+rVV10": 137.0, "r²SCAN": 146.9, "PBEsol": 137.1, "LDA": 136.5, "HSE06": 164.6}]}, {"quantity": "the barrier on the lowest free path found, in meV per formula unit", "methods_and_checks": ["DFT, from structures that the learned potential PET-MAD proposed. Each semilocal functional has its own relaxations, and any other method is a single point on those of r²SCAN+rVV10. A barrier is its top over the starting state, so it leaves out the larger climb from any lower structure on the way. On a free path the rows of atoms needn't reverse in step, so its barrier depends on the cell's size. The main method is r²SCAN+rVV10. The other methods have only the saddle that is highest in the main one. Barriers have no measured values. The nearest checks against measurements follow, for r²SCAN+rVV10. The steepest slope of a uniform reversal's energy against its polarisation, on the route where it's least, against the coercive fields along c of (111) HfO2 films with Ce, Y or Zr: 7.7 times as large on 5 values (mark 50%). This missed our marks. Films switch by nuclei and moving walls."], "members": [{"member": "Hf0.5Zr0.5O2", "note": "Not every route had a reversed state to search towards. Its own record lists a doubt. The cell that is listed as the polar phase is strongly distorted, and lies 35% of the way to the tetragonal phase. In LDA no saddle was found near the free path's top, so it has no value there.", "r²SCAN": 33.4, "PBEsol": 34.4, "HSE06": 32.9}, {"member": "HfO2", "r²SCAN+rVV10": 38.0, "r²SCAN": 39.3, "PBEsol": 34.6, "LDA": 28.3, "HSE06": 36.2}, {"member": "ZrO2", "note": "Not every route had a reversed state to search towards. Its own record lists a doubt. Of two searches for the stress-free polar phase, before any neutral vacancy was added, the less distorted cell was kept, which lay 15% of the way to another phase or variant. The other, at 40%, was 6 meV per formula unit lower in r²SCAN+rVV10.", "r²SCAN+rVV10": 17.0, "r²SCAN": 17.7, "PBEsol": 18.0, "LDA": 16.4, "HSE06": 17.1}]}, {"quantity": "the polarisation that reverses across the cation planes, in μC/cm²", "methods_and_checks": ["DFT, from structures that the learned potential PET-MAD proposed. Each semilocal functional has its own relaxations, and any other method is a single point on those of r²SCAN+rVV10. The nearest checks against measurements follow, for r²SCAN+rVV10. The polarisation by the tetragonal route, against spontaneous ones inferred from Y-doped HfO2 films: 12% off on 3 values (mark 20%). This met our marks. That polarisation, against √3 times the remanent one of (111) HfO2 films with Ce, Y or Zr: 2.1 times as large on 5 values (mark 20%); the changes are 46% off; 2 of 2 go the right way. This missed our marks. A remanent value counts only the part of a film that is polar and switches."], "members": [{"member": "Hf0.5Zr0.5O2", "note": "Its own record lists a doubt. The cell that is listed as the polar phase is strongly distorted, and lies 35% of the way to the tetragonal phase.", "r²SCAN": 73.1, "PBEsol": 72.8, "LDA": 74.8}, {"member": "HfO2", "r²SCAN+rVV10": 69.3, "r²SCAN": 70.1, "PBEsol": 69.2, "LDA": 69.5}, {"member": "ZrO2", "note": "Its own record lists a doubt. Of two searches for the stress-free polar phase, before any neutral vacancy was added, the less distorted cell was kept, which lay 15% of the way to another phase or variant. The other, at 40%, was 6 meV per formula unit lower in r²SCAN+rVV10.", "r²SCAN+rVV10": 70.0, "r²SCAN": 70.7, "PBEsol": 69.8, "LDA": 71.4}]}]}